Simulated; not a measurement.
{"material": "amorphous Si₅₂Sr₃₁Ti₁₁B₆ oxide", "family": "silicate glasses and oxynitrides", "design": {"base": "Si", "second": "B", "second_percent": 6, "third": "Ti", "third_percent": 11, "fourth": "Sr", "fourth_percent": 31, "nitrogen": 0}, "nominal_atomic_percent": {"B": 2.26, "O": 62.41, "Si": 19.55, "Sr": 11.65, "Ti": 4.14}, "method": "One cell of this glass, which learned potentials quenched from the melt and DFT then relaxed. One cell's values scatter about the glass's. Springs kept the hot anions from pairing. So fast a quench leaves more disorder than a real glass has, and the composition may really crystallise or unmix. VASP then calculated the cells in r²SCAN+rVV10 at one k-point, without spin. A cell counts as relaxed if no force is over 0.15 eV/Å. A learned potential proposes how the ions follow a strain or a field, and directions in which it slides are pinned. That can leave one cell's modulus a fifth too high. The moduli are Voigt's averages, an upper bound. Neighbours are counted within 1.32 times the cation's usual distance to its three nearest anions, and their means are over the cations. The mean bond length averages each kind of bond's median. The formation energy is from the elements' crystals and molecules, whose runs had their own cutoff and k-meshes, with no correction. The electrons' responses are plain r²SCAN's. The spectrum is of independent electrons on a finer mesh, with the empty bands raised by HSE06's shift. Tauc's line is fitted where α is 30,000 to 100,000 per cm, and no gap is given where it ends well below the cells' lowest transitions. The index is at 633 nm, from ε∞ in a finite field, with that spectrum's dispersion.", "check_against_measurements": {"summary": "Against measurements on dense films and bulk glasses of oxides and oxynitrides, this method's mean error, and its root-mean-square error in a change, were: density 1% low and 5% (45 cases); Young's modulus 18% low and 21% (29 cases); index 1% high and 3% (34 cases); dielectric constant κ 3% low and 37% (76 cases); Tauc gap 13% low and 23% (31 cases, and 1 with no value). Over amorphous materials of all sorts, they were 1% high and 2% for 50 bond lengths, and 1% high and 13% for 53 coordination numbers. No formation energy or thermal conductivity was compared.", "properties": {"density": {"bar": "met", "least_change_taken_as_resolved": "12%"}, "Young's modulus": {"bar": "missed, with an error in a change of 21% (23% among films), against a bar of 11% and 64% for predicting no change", "least_change_taken_as_resolved": "26%"}, "refractive index": {"bar": "missed, with an error in a change of 4.1% among films, against a bar of 3.5% and 19% for predicting no change", "least_change_taken_as_resolved": "7%"}, "dielectric constant κ": {"bar": "missed, with an error in a change of 37% (45% among films), against a bar of 15% and 90% for predicting no change", "least_change_taken_as_resolved": "57%"}, "Tauc gap": {"bar": "missed, with an error in a change of 23%, against a bar of 9% and 39% for predicting no change", "least_change_taken_as_resolved": "26%"}, "mean bond length": {"bar": "missed, with an error in a change of 2.7% among films, against a bar of 2% and 22% for predicting no change", "least_change_taken_as_resolved": "4%"}, "mean coordination number": {"bar": "missed, with an error in a change of 13% (15% among films), against a bar of 10% and 69% for predicting no change", "least_change_taken_as_resolved": "17%"}}}, "atoms_in_the_cell": {"B": 2, "O": 63, "Si": 20, "Sr": 12, "Ti": 4}, "density_g_per_cm3": 3.099, "youngs_modulus_gpa": 62.18, "mean_coordination": 4.842, "mean_bond_length_angstrom": 2.035, "formation_energy_ev_per_atom": -3.133, "static_dielectric_constant": 7.093, "refractive_index": 1.616, "tauc_gap_ev": 5.045, "bulk_modulus_gpa": 50.384, "shear_modulus_gpa": 24.02, "electronic_dielectric_constant": 2.564, "hse06_gap_between_levels_at_gamma_ev": 5.267, "failures": [], "structure_from_the_learned_potential": {"cubic_cell_side_angstrom": 11.607, "positions_angstrom": {"B": [[8.56, 1.351, 2.138], [11.289, 5.068, 10.179]], "O": [[0.18, 2.16, 5.331], [11.144, 4.951, 3.455], [2.1, 7.238, 2.627], [1.894, 9.041, 4.602], [9.834, 0.989, 1.834], [3.582, 4.43, 2.557], [1.017, 7.832, 7.089], [8.161, 8.939, 6.254], [9.245, 6.508, 4.619], [4.556, 6.621, 1.543], [10.633, 4.613, 9.011], [1.08, 11.3, 5.598], [5.469, 10.035, 4.167], [10.269, 6.969, 7.933], [2.808, 6.084, 7.685], [4.938, 11.525, 2.074], [0.97, 5.659, 9.961], [7.553, 7.885, 2.293], [2.046, 1.549, 7.257], [4.949, 6.207, 4.094], [8.156, 4.124, 4.49], [4.9, 4.111, 8.368], [9.426, 4.757, 6.672], [5.266, 3.708, 10.923], [7.586, 0.389, 2.189], [0.372, 5.294, 6.737], [10.771, 5.021, 11.378], [6.392, 0.366, 9.437], [4.131, 1.294, 10.238], [0.29, 8.562, 9.481], [6.119, 1.522, 0.411], [9.075, 11.337, 11.043], [9.249, 8.77, 0.397], [6.222, 6.038, 9.83], [4.65, 1.388, 7.692], [3.704, 2.347, 0.948], [1.461, 2.941, 2.301], [11.068, 0.877, 7.426], [6.559, 10.478, 0.266], [10.709, 9.562, 7.351], [7.172, 6.045, 6.148], [6.176, 2.487, 4.126], [4.852, 8.258, 7.453], [3.158, 11.145, 3.878], [8.592, 10.92, 8.501], [4.226, 10.551, 8.788], [2.14, 4.33, 0.225], [11.552, 7.524, 4.183], [9.64, 9.656, 2.699], [3.417, 3.546, 6.153], [11.468, 10.428, 0.377], [5.988, 10.672, 6.874], [3.664, 5.634, 10.176], [2.358, 3.495, 9.239], [3.921, 9.083, 2.186], [8.286, 2.708, 2.403], [10.071, 7.044, 2.163], [6.303, 4.615, 2.479], [2.634, 7.928, 0.149], [8.544, 0.064, 5.648], [2.103, 6.415, 5.152], [7.106, 9.043, 9.744], [3.448, 10.311, 6.35]], "Si": [[3.294, 7.715, 1.569], [10.513, 6.385, 3.586], [4.856, 0.477, 9.025], [10.609, 5.4, 7.611], [11.334, 8.287, 8.004], [0.716, 1.136, 6.466], [4.876, 5.441, 2.712], [9.03, 8.336, 1.94], [4.399, 10.367, 3.057], [2.395, 10.472, 5.153], [1.567, 7.562, 4.114], [2.307, 4.72, 10.259], [8.431, 5.382, 5.473], [6.295, 0.131, 1.22], [1.616, 6.373, 6.739], [4.813, 2.23, 11.394], [4.681, 9.835, 7.345], [2.712, 3.483, 1.499], [5.121, 4.876, 9.778], [7.11, 3.458, 3.343]], "Sr": [[10.826, 3.397, 1.583], [4.763, 5.585, 6.41], [1.585, 3.858, 4.5], [6.646, 8.025, 4.492], [5.175, 0.809, 5.287], [10.382, 10.005, 5.036], [7.529, 7.373, 8.191], [9.511, 2.176, 6.078], [0.086, 7.795, 0.148], [2.916, 7.919, 9.299], [6.446, 7.911, 0.136], [10.873, 11.057, 9.332]], "Ti": [[9.901, 10.734, 0.959], [3.385, 2.832, 7.749], [7.539, 10.714, 10.107], [7.868, 10.57, 6.87]]}}, "structure_relaxed_by_dft": {"cubic_cell_side_angstrom": 11.494, "positions_angstrom": {"B": [[8.469, 1.258, 2.205], [10.987, 4.812, 10.092]], "O": [[11.396, 1.866, 5.497], [11.107, 4.871, 3.474], [2.114, 7.109, 2.501], [2.114, 8.8, 4.598], [9.767, 0.861, 2.061], [3.489, 4.492, 2.448], [0.451, 7.786, 6.692], [8.154, 8.709, 6.208], [9.223, 6.426, 4.648], [4.537, 6.595, 1.348], [10.367, 4.279, 8.917], [1.136, 10.972, 5.668], [5.467, 9.989, 4.017], [10.023, 6.747, 8.076], [2.56, 6.448, 7.581], [4.834, 11.432, 1.912], [0.744, 5.464, 9.832], [7.353, 7.695, 2.155], [2.314, 1.655, 6.603], [4.882, 6.283, 3.927], [7.994, 4.145, 4.296], [4.845, 4.29, 8.234], [9.207, 4.605, 6.616], [5.178, 3.8, 10.801], [7.488, 0.289, 2.164], [0.274, 5.178, 6.762], [10.47, 4.815, 11.289], [6.467, 0.685, 9.333], [4.122, 1.388, 10.113], [0.363, 8.387, 9.313], [6.114, 1.632, 0.416], [9.125, 11.285, 11.119], [9.113, 8.63, 0.372], [5.973, 6.222, 9.809], [4.731, 1.527, 7.551], [3.676, 2.353, 0.959], [1.432, 2.856, 2.34], [0.09, 0.743, 7.83], [6.504, 10.493, 0.075], [10.142, 9.441, 7.625], [7.027, 5.98, 6.028], [5.998, 2.449, 3.925], [4.982, 8.225, 7.496], [3.125, 11.028, 3.829], [8.799, 0.003, 8.533], [4.374, 10.582, 8.713], [1.997, 4.161, 0.149], [11.455, 7.526, 3.927], [9.418, 9.38, 2.763], [3.381, 3.882, 6.067], [11.397, 10.155, 0.612], [6.212, 10.579, 6.849], [3.44, 5.618, 10.032], [2.291, 3.468, 8.976], [3.871, 9.022, 2.074], [8.168, 2.619, 2.312], [9.867, 6.797, 2.09], [6.2, 4.58, 2.314], [2.536, 7.902, 0.069], [8.752, 11.367, 5.845], [1.916, 6.243, 5.053], [7.446, 9.322, 9.219], [3.626, 10.196, 6.29]], "Si": [[3.27, 7.654, 1.449], [10.422, 6.282, 3.54], [4.935, 0.655, 8.906], [10.369, 5.209, 7.591], [10.979, 8.143, 7.985], [0.861, 0.985, 6.454], [4.82, 5.456, 2.57], [8.86, 8.107, 1.888], [4.347, 10.299, 2.945], [2.501, 10.277, 5.136], [1.584, 7.424, 3.979], [2.143, 4.623, 10.085], [8.291, 5.279, 5.382], [6.225, 0.181, 1.131], [1.352, 6.412, 6.602], [4.783, 2.314, 11.295], [4.876, 9.808, 7.316], [2.633, 3.453, 1.499], [4.956, 4.985, 9.694], [6.98, 3.423, 3.2]], "Sr": [[10.654, 3.284, 1.68], [4.57, 5.881, 6.278], [1.43, 3.555, 4.636], [6.661, 8.016, 4.404], [5.309, 0.732, 5.218], [10.368, 9.697, 5.032], [7.383, 7.225, 8.074], [9.506, 1.831, 7.047], [0.058, 7.51, 0.127], [2.978, 8.039, 9.239], [6.437, 8.039, 11.472], [11.007, 10.843, 9.576]], "Ti": [[9.824, 10.55, 1.149], [3.439, 2.971, 7.534], [7.69, 10.943, 9.935], [8.148, 10.273, 7.09]]}}, "run_times": ["melt and quench on the learned potential PET-MAD-S 1.6 (with VASP's single points, to correct its pressure), 6 runs (99 to 101 atoms): 6,779 to 7,489 s each on 4 vCPUs (AMD EPYC).", "r²SCAN+rVV10 relaxation in VASP, 6 runs (99 to 101 atoms): 276 to 4,016 s each on 16 vCPUs (AMD EPYC, Intel Xeon).", "r²SCAN response to a field in VASP, 4 runs (99 to 101 atoms): 1,989 to 2,327 s each on 16 vCPUs (AMD EPYC).", "r²SCAN+rVV10 force constants in VASP, 4 runs (99 to 101 atoms): 578 to 1,022 s each on 16 vCPUs (AMD EPYC, Intel Xeon).", "r²SCAN+rVV10 elastic constants in VASP, 6 runs (99 to 101 atoms): 850 to 1,526 s each on 16 vCPUs (AMD EPYC, Intel Xeon).", "HSE06 levels in VASP, 4 runs (99 to 101 atoms): 165 to 245 s each on 16 vCPUs (AMD EPYC, Intel Xeon).", "r²SCAN optical spectrum in VASP, 4 runs (99 to 101 atoms): 731 to 1,074 s each on 16 vCPUs (AMD EPYC).", "r²SCAN response to a field in VASP (again, by damped steps, as the Born charges had missed their sum rule), 2 runs (99 to 101 atoms): 2,259 to 2,869 s each on 16 vCPUs (AMD EPYC)."]}